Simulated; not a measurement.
{"formula": "Ba3Pd2Ga4", "space_group": "P-6m2", "property": "Bader charges", "method": {"name": "r²SCAN, with Bader's analysis of the density", "program": "our DFT code", "known_error": "In our tests on over 100 crystals, our DFT code's and VASP's mean charges of an element differed by 0.01 e in the median, and by about 0.3 e at most, in perchlorates, where our DFT code's match a calculation with all the electrons."}, "notes": ["Sites are numbered by element in the order of the structure's list, and are given only where an element's atoms differ by 0.05 e or more.", "A Bader charge is not an oxidation state: in a salt it's usually smaller, and in an alloy it also counts how the atoms share the space.", "Our own script averages the atoms' charges, and gives any maximum of the density on a bond between two like atoms of a non-metal or metalloid to those atoms.", "Electrons between the atoms, as in an electride, count as an atom's unless the density has a maximum there."], "structure": {"cell": {"a": 4.4, "c": 30.024}, "sites": [["Ba", "2g", 0, 0, 0.0749], ["Ba", "2g", 0, 0, 0.2489], ["Ba", "2g", 0, 0, 0.4136], ["Pd", "1c", "1/3", "2/3", 0], ["Pd", "1e", "2/3", "1/3", 0], ["Pd", "2h", "1/3", "2/3", 0.3306], ["Ga", "1d", "1/3", "2/3", 0.5], ["Ga", "1f", "2/3", "1/3", 0.5], ["Ga", "2h", "1/3", "2/3", 0.1618], ["Ga", "2i", "2/3", "1/3", 0.162], ["Ga", "2i", "2/3", "1/3", 0.3309]], "relaxed_in": "r²SCAN", "starting_structure": "a calculated one from the Alexandria database"}, "values": {"mean_charges_e": {"Ba": 1.24, "Pd": -0.88, "Ga": -0.49}, "charges_of_unlike_sites_e": {"Pd1": -0.69, "Pd2": -0.69, "Pd3": -1.06, "Ga1": -0.61, "Ga2": -0.62, "Ga3": -0.59, "Ga4": -0.59, "Ga5": -0.18}, "mean_basin_volumes_Å3": {"Ba": 29.1, "Pd": 27.5, "Ga": 27.3}}, "ground_state": {"method": "r²SCAN", "program": "our DFT code", "energy_above_hull_meV_per_atom": 81, "magnetic_order": "none"}, "run_times": {"this_property": ["Our DFT code, r²SCAN single point with Bader charges (18 atoms, 242 k-points): 57 s on 16 vCPUs (Intel Xeon)."]}}